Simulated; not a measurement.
{"formula": "Be2PN3", "space_group": "Cmc2_1", "property": "phonon spectrum", "method": {"name": "harmonic phonons by finite displacements in r²SCAN", "program": "The DFT code for the forces and phonopy 4.13 for the interpolation, with our own scripts for the force constants and sums", "known_error": "In our tests of r²SCAN on insulators without moments, the highest optical frequency at Γ, without any longitudinal shift, was typically 1.3% from the measured one (91 crystals) and the entropy at 298 K 1.2% (62), with nine in ten within about 6 and 4%, but one soft polar mode was 30% too low."}, "notes": ["The force constants are from frozen waves at 13 distinct wavevectors, on a superlattice that is at least 13 Å across.", "The LO–TO splitting is from Born charges and ε∞ found by perturbation theory with r²SCAN.", "The optical frequencies at Γ are without the shift of the longitudinal modes.", "The sums over the modes are given whether or not the crystal survives to each temperature, and leave out anharmonicity and thermal expansion.", "An instability between the calculated wavevectors could be missed, as could a weak one to a uniform strain.", "The Debye temperature is that of a Debye spectrum with the same mean frequency, and can lie far from the usual one, which rests on the sound waves.", "The dispersion's lines are in the reciprocal axes of the conventional cell, and run from Γ up to the wave that doubles the primitive cell. A point with * is interpolated, which is least sure for the lowest branches, and can make a real mode imaginary. At ζ = 0 the longitudinal modes have their shift for that direction.", "Wavevectors q are in the reciprocal axes of the conventional cell.", "The remaining notes are on the crystal's structure and ground state.", "The gap in r²SCAN is typically 20 to 30% too narrow, by our tests."], "values": {"has_imaginary_modes": false, "highest_frequency_cm-1": 1200, "optical_frequencies_at_gamma_cm-1": [332, 343, 485, 490, 503, 505, 543, 544, 544, 551, 606, 611, 620, 646, 656, 677, 684, 686, 707, 710, 726, 746, 763, 766, 771, 801, 829, 899, 918, 975, 1017, 1019, 1026], "highest_longitudinal_frequency_at_gamma_cm-1": 1200, "frequencies_at_zone_boundary_cm-1": {"q = (0, 0, 1/2)": [235, 235, 243, 243, 393, 393, 397, 397, 485, 485, 540, 540, 592, 592, 616, 616, 647, 647, 692, 692, 710, 710, 758, 758, 776, 776, 789, 789, 847, 847, 966, 966, 1023, 1023, 1041, 1041], "q = (1, 0, 0)": [248, 259, 308, 313, 364, 364, 434, 448, 472, 519, 538, 546, 556, 576, 599, 644, 647, 667, 680, 694, 699, 705, 707, 729, 733, 736, 763, 777, 841, 868, 916, 933, 970, 1022, 1108, 1148], "q = (1/2, 1/2, 0)": [259, 264, 317, 318, 325, 400, 411, 433, 482, 509, 517, 554, 570, 576, 598, 606, 660, 665, 667, 672, 699, 714, 719, 733, 746, 748, 781, 800, 818, 859, 912, 985, 999, 1039, 1062, 1118], "q = (1/2, 1/2, 1/2)": [324, 324, 341, 341, 412, 412, 431, 431, 446, 446, 495, 495, 519, 519, 562, 562, 646, 646, 672, 672, 716, 716, 734, 734, 778, 778, 826, 826, 875, 875, 987, 987, 1012, 1012, 1071, 1071], "q = (1, 0, 1/2)": [341, 341, 349, 349, 397, 397, 402, 402, 442, 442, 466, 466, 563, 563, 603, 603, 635, 635, 664, 664, 720, 720, 722, 722, 807, 807, 814, 814, 850, 850, 943, 943, 1046, 1046, 1084, 1084]}, "dispersion_cm-1": {"(ζ, 0, 0)": {"ζ = 0": [0, 0, 0, 332, 343, 485, 490, 503, 510, 543, 544, 547, 551, 606, 611, 631, 646, 656, 677, 686, 703, 707, 726, 727, 746, 763, 771, 801, 829, 836, 899, 918, 975, 1017, 1019, 1200], "ζ = 1/2": [141, 149, 233, 359, 377, 415, 435, 452, 503, 515, 548, 561, 567, 590, 598, 637, 648, 654, 688, 688, 702, 710, 719, 731, 741, 745, 769, 787, 833, 855, 906, 924, 970, 1024, 1054, 1183], "ζ = 1": [248, 259, 308, 313, 364, 364, 434, 448, 472, 519, 538, 546, 556, 576, 599, 644, 647, 667, 680, 694, 699, 705, 707, 729, 733, 736, 763, 777, 841, 868, 916, 933, 970, 1022, 1108, 1148]}, "(0, ζ, 0)": {"ζ = 0": [0, 0, 0, 332, 343, 485, 490, 503, 505, 543, 544, 544, 551, 606, 620, 631, 646, 656, 679, 684, 686, 707, 710, 726, 746, 763, 766, 800, 828, 862, 899, 958, 1017, 1019, 1026, 1127], "ζ = 1/2": [229, 247, 323, 327, 355, 380, 401, 414, 492, 508, 537, 551, 563, 609, 610, 622, 626, 658, 667, 671, 702, 702, 721, 742, 749, 751, 776, 782, 819, 861, 911, 980, 1017, 1028, 1090, 1092], "ζ = 1": [248, 259, 308, 313, 364, 364, 434, 448, 472, 519, 538, 546, 556, 576, 599, 644, 647, 667, 680, 694, 699, 705, 707, 729, 733, 736, 763, 777, 841, 868, 916, 933, 970, 1022, 1108, 1148]}, "(0, 0, ζ)": {"ζ = 0": [0, 0, 0, 332, 343, 485, 490, 503, 505, 543, 544, 544, 551, 611, 620, 622, 646, 657, 677, 684, 686, 707, 710, 745, 763, 766, 771, 801, 829, 858, 918, 975, 985, 1019, 1026, 1108], "ζ = 1/4*": [127, 128, 239, 307, 319, 435, 445, 447, 449, 538, 547, 561, 580, 610, 613, 643, 659, 660, 671, 678, 707, 710, 729, 747, 763, 776, 778, 779, 845, 854, 946, 980, 987, 1020, 1025, 1092], "ζ = 1/2": [235, 235, 243, 243, 393, 393, 397, 397, 485, 485, 540, 540, 592, 592, 616, 616, 647, 647, 692, 692, 710, 710, 758, 758, 776, 776, 789, 789, 847, 847, 966, 966, 1023, 1023, 1041, 1041]}}, "density_of_states": {"bin_width_cm-1": 100, "percent_of_modes": [0, 1, 4, 10, 11, 15, 14, 19, 8, 7, 8, 2]}, "mean_frequency_cm-1": 654, "mean_frequency_by_element_cm-1": {"Be": 633, "P": 590, "N": 690}, "debye_temperature_of_the_mean_frequency_K": 1255, "widest_gap_cm-1": 12, "branch_groups": [{"branches": 30, "range_cm-1": [0, 887], "kinetic_energy_percent": {"N": 46, "Be": 38, "P": 16}}, {"branches": 6, "range_cm-1": [899, 1200], "kinetic_energy_percent": {"N": 70, "P": 21}}], "zero_point_energy_meV_per_atom": 121.7, "vibrational_free_energy_meV_per_atom": {"50 K": 122, "100 K": 122, "200 K": 120, "298 K": 115, "600 K": 76, "1000 K": -24}, "vibrational_entropy_J_per_K_mol_atoms": {"50 K": 0.0, "100 K": 0.4, "200 K": 2.9, "298 K": 6.7, "600 K": 18.2, "1000 K": 29.3}, "isochoric_heat_capacity_J_per_K_mol_atoms": {"50 K": 0.1, "100 K": 1.4, "200 K": 6.8, "298 K": 12.1, "600 K": 20.1, "1000 K": 23.0}, "isochoric_specific_heat_at_298_K_J_per_g_K": 0.798, "mean_on_site_force_constant_N_per_m": {"Be": 228, "P": 788, "N": 441}, "rms_displacement_along_one_axis_at_298_K_Å": {"Be": 0.065, "P": 0.044, "N": 0.053}, "rms_displacement_along_one_axis_at_0_K_Å": {"Be": 0.057, "P": 0.035, "N": 0.046}, "rms_displacement_by_axis_at_298_K_Å": {"Be": {"a": 0.065, "b": 0.064, "c": 0.065}, "P": {"a": 0.045, "b": 0.045, "c": 0.044}, "N": {"a": 0.054, "b": 0.053, "c": 0.053}}}, "structure": {"cell": {"a": 8.428, "b": 4.873, "c": 4.564}, "sites": [["Be", "8b", 0.1714, 0.1613, 0], ["P", "4a", 0, 0.3236, 0.484], ["N", "4a", 0, 0.3509, 0.8554], ["N", "8b", 0.16, 0.1733, 0.3794]], "relaxed_in": "r²SCAN", "starting_structure": "a calculated one, made by putting other elements into a structure from the Materials Project or the Crystallography Open Database and relaxing it with the learned potential PET-OMat"}, "ground_state": {"method": "r²SCAN", "program": "dft", "energy_above_hull_meV_per_atom": 0, "magnetic_order": "none"}, "notes_on_the_results": {"notes": ["The zone's boundary is listed only where a wave doubles the cell. The softest mode there has 45% of its kinetic energy on N, 37% on P and 18% on Be, and moves the atoms mostly along a."]}, "run_times": {"this_property": ["r²SCAN single point, 90 runs: from 7 s (12 atoms, 128 k-points) to 20 s (24 atoms, 64 k-points) on 4 vCPUs (AMD EPYC), summing to 21 min.", "r²SCAN single point, 114 runs: from 5 s (48 atoms, 32 k-points) to 55 s (96 atoms, 16 k-points) on 16 vCPUs, summing to 34 min.", "r²SCAN DFPT permittivity and Born charges with their ground state (12 atoms, 90 k-points, further k-points of its own for the field's response): 6 s on 16 vCPUs (AMD EPYC).", "phonopy, phonon spectrum and thermal properties from given force constants (12 atoms): 8 s on 4 vCPUs (Intel Xeon).", "phonopy, phonon density of states from given force constants (12 atoms): 4 s on 4 vCPUs (Intel Xeon).", "phonopy, phonon dispersion from given force constants (12 atoms): 2 s on 4 vCPUs (Intel Xeon).", "Together these used 11 vCPU-hours."]}}